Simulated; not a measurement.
{"formula": "GaMoF6", "space_group": "R-3", "property": "phonon spectrum", "method": {"name": "harmonic phonons by finite displacements in r²SCAN+U", "program": "The DFT code for the forces and phonopy 4.13 for the interpolation, with our own scripts for the force constants and sums", "known_error": "In our tests of r²SCAN on magnetic insulators, mostly with a U, the highest optical frequency at Γ, without any longitudinal shift, was typically 1% from the measured one and at worst 35% (17 crystals), and the entropy, which lacks the spins' part, up to 22% too low (4)."}, "notes": ["The force constants are from frozen waves at 4 distinct wavevectors, on a superlattice that is at least 10 Å across.", "The LO–TO splitting is from Born charges and ε∞ found by perturbation theory with PBEsol+U, on the crystal as relaxed in PBEsol+U, with a U of 4.38 eV on Mo, so the longitudinal modes and the highest frequency are less sure than the rest.", "The optical frequencies at Γ are without the shift of the longitudinal modes.", "The sums over the modes are given whether or not the crystal survives to each temperature, and leave out anharmonicity, thermal expansion and the spins' part.", "An instability between the calculated wavevectors could be missed, as could a weak one to a uniform strain.", "The Debye temperature is that of a Debye spectrum with the same mean frequency, and can lie far from the usual one, which rests on the sound waves.", "The dispersion's lines are in the reciprocal axes of the conventional cell, and run from Γ up to the wave that doubles the primitive cell. A point with * is interpolated, which is least sure for the lowest branches, and can make a real mode imaginary. At ζ = 0 the longitudinal modes have their shift for that direction.", "Wavevectors q are in the reciprocal axes of the conventional cell.", "The remaining notes are on the crystal's structure and ground state.", "The gap in r²SCAN+U may be too narrow, but a U on Mo or W can also open a gap in a crystal that is really a metal.", "r²SCAN+U can choose the wrong magnetic order, or give one to a crystal that really has none."], "caution": "The crystal's structure or ground state is in some doubt; see the notes after the results.", "structure": {"cell": {"a": 5.059, "c": 13.78}, "sites": [["Ga", "3a", 0, 0, 0], ["Mo", "3b", 0, 0, 0.5], ["F", "18f", 0.0181, 0.3748, 0.746]], "relaxed_in": "r²SCAN+U (U = 2.7 eV on Mo)", "starting_structure": "a calculated one, made by putting other elements into a structure from the Materials Project or the Crystallography Open Database and relaxing it with the learned potential PET-OMat"}, "values": {"has_imaginary_modes": false, "highest_frequency_cm-1": 643, "optical_frequencies_at_gamma_cm-1": [141, 141, 184, 184, 208, 222, 222, 236, 239, 274, 305, 305, 367, 367, 369, 476, 476, 516, 522, 522, 635], "highest_longitudinal_frequency_at_gamma_cm-1": 643, "frequencies_at_zone_boundary_cm-1": {"q = (0, 1/2, 1)": [77, 80, 117, 132, 136, 162, 182, 190, 202, 211, 241, 256, 258, 276, 312, 376, 386, 422, 477, 515, 522, 523, 570, 621], "q = (1/2, 0, 1/2)": [101, 116, 117, 123, 142, 154, 175, 180, 210, 224, 246, 263, 309, 312, 325, 330, 357, 369, 455, 456, 537, 541, 629, 633], "q = (0, 0, 3/2)": [115, 115, 119, 119, 147, 151, 193, 193, 208, 208, 232, 257, 330, 330, 331, 331, 337, 343, 455, 455, 543, 543, 636, 643]}, "dispersion_cm-1": {"(ζ, 0, 0)": {"ζ = 0": [0, 0, 0, 141, 141, 184, 188, 208, 222, 236, 239, 241, 274, 305, 305, 367, 369, 393, 476, 476, 516, 522, 633, 635], "ζ = 3/8*": [71, 88, 113, 132, 145, 164, 170, 193, 207, 226, 242, 260, 281, 312, 325, 340, 360, 388, 464, 467, 530, 534, 624, 634], "ζ = 3/4*": [72, 104, 124, 135, 147, 164, 174, 196, 203, 217, 230, 259, 293, 317, 321, 340, 354, 391, 455, 484, 516, 545, 622, 635], "ζ = 9/8*": [79, 88, 116, 134, 144, 171, 183, 198, 206, 213, 231, 259, 302, 310, 324, 340, 364, 368, 464, 464, 533, 538, 630, 640], "ζ = 3/2": [77, 80, 117, 132, 136, 162, 182, 190, 202, 211, 241, 256, 258, 276, 312, 376, 386, 422, 477, 515, 522, 523, 570, 621]}, "(ζ, ζ, 0)": {"ζ = 0": [0, 0, 0, 141, 141, 184, 188, 208, 222, 236, 239, 241, 274, 305, 305, 367, 369, 393, 476, 476, 516, 522, 633, 635], "ζ = 1/6*": [49, 78, 89, 140, 143, 175, 177, 193, 211, 223, 240, 260, 279, 313, 328, 346, 347, 396, 460, 480, 519, 534, 628, 635], "ζ = 1/4*": [72, 108, 120, 133, 140, 157, 168, 185, 205, 232, 245, 257, 279, 317, 323, 329, 360, 399, 455, 483, 519, 538, 621, 631], "ζ = 1/3*": [92, 108, 116, 135, 142, 154, 166, 177, 204, 233, 247, 249, 279, 295, 313, 345, 380, 405, 459, 492, 519, 535, 607, 626], "ζ = 1/2": [77, 80, 117, 132, 136, 162, 182, 190, 202, 211, 241, 256, 258, 276, 312, 376, 386, 422, 477, 515, 522, 523, 570, 621]}, "(0, 0, ζ)": {"ζ = 0": [0, 0, 0, 141, 141, 184, 184, 211, 222, 222, 239, 274, 279, 305, 305, 367, 367, 370, 476, 476, 522, 522, 635, 643], "ζ = 3/8*": [35, 35, 44, 141, 141, 185, 185, 205, 220, 220, 238, 270, 288, 307, 307, 363, 363, 369, 472, 472, 526, 526, 636, 643], "ζ = 3/4*": [67, 67, 85, 140, 140, 187, 187, 192, 215, 215, 235, 265, 304, 313, 313, 354, 354, 364, 463, 463, 535, 535, 636, 643], "ζ = 9/8*": [95, 95, 120, 133, 133, 173, 191, 191, 210, 210, 233, 259, 321, 321, 322, 342, 342, 354, 457, 457, 540, 540, 636, 643], "ζ = 3/2": [115, 115, 119, 119, 147, 151, 193, 193, 208, 208, 232, 257, 330, 330, 331, 331, 337, 343, 455, 455, 543, 543, 636, 643]}}, "density_of_states": {"bin_width_cm-1": 40, "percent_of_modes": [0, 3, 8, 12, 10, 11, 7, 9, 6, 7, 1, 6, 4, 7, 1, 7, 0]}, "mean_frequency_cm-1": 303, "mean_frequency_by_element_cm-1": {"Ga": 262, "Mo": 234, "F": 321}, "debye_temperature_of_the_mean_frequency_K": 581, "widest_gap_cm-1": 33, "branch_groups": [{"branches": 18, "range_cm-1": [0, 422], "kinetic_energy_percent": {"F": 70, "Ga": 15, "Mo": 15}}, {"branches": 4, "range_cm-1": [455, 545], "kinetic_energy_percent": {"F": 89}}, {"branches": 2, "range_cm-1": [570, 643], "kinetic_energy_percent": {"F": 92}}], "zero_point_energy_meV_per_atom": 56.3, "vibrational_free_energy_meV_per_atom": {"50 K": 56, "100 K": 54, "200 K": 44, "298 K": 25, "600 K": -71, "1000 K": -254}, "vibrational_entropy_J_per_K_mol_atoms": {"50 K": 1.4, "100 K": 5.5, "200 K": 14.6, "298 K": 22.1, "600 K": 37.7, "1000 K": 50.0}, "isochoric_heat_capacity_J_per_K_mol_atoms": {"50 K": 3.2, "100 K": 9.3, "200 K": 16.9, "298 K": 20.4, "600 K": 23.6, "1000 K": 24.4}, "isochoric_specific_heat_at_298_K_J_per_g_K": 0.584, "mean_on_site_force_constant_N_per_m": {"Ga": 365, "Mo": 423, "F": 146}, "rms_displacement_along_one_axis_at_298_K_Å": {"Ga": 0.075, "Mo": 0.072, "F": 0.105}, "rms_displacement_along_one_axis_at_0_K_Å": {"Ga": 0.037, "Mo": 0.034, "F": 0.062}, "rms_displacement_by_axis_at_298_K_Å": {"Ga": {"c": 0.072, "perpendicular to c": 0.076}, "Mo": {"c": 0.07, "perpendicular to c": 0.073}, "F": {"c": 0.109, "perpendicular to c": 0.103}}}, "ground_state": {"method": "r²SCAN+U", "program": "dft", "energy_above_hull_meV_per_atom": 0, "magnetic_order": "ferromagnetic", "kind_of_order_is_decided_in_this_method": false}, "notes_on_the_results": {"notes": ["The zone's boundary is listed only where a wave doubles the cell. The softest mode there has 40% of its kinetic energy on Mo, 32% on F and 28% on Ga.", "The forces are those of its calculated ferromagnetic order at 0 K.", "The remaining notes are on the crystal's structure and ground state.", "The magnetic order is undecided, since the lowest states are too close to rank with confidence.", "The gap depends on the order: in r²SCAN+U and on the same k-points, another state, with opposed spins and no net moment, has a gap that is 0.12 eV wider."]}, "run_times": {"this_property": ["r²SCAN+U single point, 11 runs (8 atoms, 128 k-points, spin-polarised): 11 to 26 s each on 4 vCPUs (AMD EPYC), summing to 4.2 min.", "r²SCAN+U single point, 32 runs (16 atoms, 64 k-points, spin-polarised): 12 to 16 s each on 16 vCPUs (AMD EPYC), summing to 7.5 min.", "PBEsol+U single point, 2 runs (8 atoms, spin-polarised): 6 s (98 k-points) and 14 s (432 k-points) on 4 vCPUs (AMD EPYC).", "PBEsol+U relaxation (8 atoms, 98 k-points, spin-polarised, 6 steps): 12 s on 4 vCPUs (AMD EPYC).", "PBEsol+U single point with band energies, 2 runs (8 atoms, 432 k-points, spin-polarised): 14 s (bands at 10 k-points) and 18 s (bands at 91 k-points) on 4 vCPUs (AMD EPYC).", "PBEsol+U DFPT permittivity and Born charges with their ground state (8 atoms, 98 k-points, further k-points of its own for the field's response, spin-polarised): 13 s on 16 vCPUs (AMD EPYC).", "phonopy, phonon spectrum and thermal properties from given force constants (8 atoms): 3 s on 4 vCPUs (AMD EPYC).", "phonopy, phonon density of states from given force constants (8 atoms): 2 s on 4 vCPUs (AMD EPYC).", "phonopy, phonon dispersion from given force constants (8 atoms): 1 s on 4 vCPUs (AMD EPYC).", "Together these used 2.4 vCPU-hours."]}}